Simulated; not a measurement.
{"formula": "Ge4As2Te7", "space_group": "R-3m", "property": "lattice thermal conductivity", "of": {"temperature_K": 300}, "method": {"name": "harmonic phonons by finite displacements in r²SCAN+rVV10", "program": "Our DFT code for the forces and phonopy 4.13 for the interpolation, with our own scripts for the force constants and sums", "known_error": "In our tests of r²SCAN, 11 of 136 crystals with a measured structure had an imaginary mode, and in 7 crystals whose lowest mode was at 20i to 73i cm⁻¹, VASP's lay within 9 cm⁻¹ of it."}, "notes": ["The values leave out spin–orbit coupling.", "The remaining notes are on the crystal's structure and ground state.", "With spin–orbit coupling a gap in r²SCAN+rVV10 is usually too narrow, so it needn't be nearer the real one than the gap without."], "caution": "Some of these results are doubtful; see the notes after them.", "structure": {"cell": {"a": 4.141, "c": 71.052}, "sites": [["Ge", "6c", 0, 0, 0.0737], ["Ge", "6c", 0, 0, 0.3088], ["As", "6c", 0, 0, 0.4569], ["Te", "3a", 0, 0, 0], ["Te", "6c", 0, 0, 0.145], ["Te", "6c", 0, 0, 0.2358], ["Te", "6c", 0, 0, 0.3822]], "relaxed_in": "r²SCAN+rVV10", "starting_structure": "a calculated one from the Materials Project"}, "values": {"conductivity_W_per_m_K": null}, "ground_state": {"method": "r²SCAN+rVV10", "program": "our DFT code", "energy_above_hull_meV_per_atom": 38, "magnetic_order": "none"}, "notes_on_the_results": {"notes": ["No conductivity was calculated, since the Boltzmann equation needs every phonon to be real.", "With so small a gap the electrons are smeared by 0.15 eV, as a metal's are, which can put some of them across it.", "There are imaginary modes at 4 of the 4 wavevectors that were calculated. The lowest calculated mode is 86i cm⁻¹ at Γ. It has 43% of its kinetic energy on Ge, 34% on Te and 24% on As, and moves the atoms mostly perpendicular to c. So the crystal would distort at 0 K, unless zero-point motion prevents it. Heat can make such a structure stable, which harmonic phonons can't show.", "The remaining notes are on the crystal's structure and ground state.", "In r²SCAN+rVV10, a gap as narrow as this crystal's is often half the real one, or less."]}, "run_times": {"this_property": ["Our DFT code, r²SCAN+rVV10 single point, 50 runs: from 8 s (13 atoms, 200 k-points) to 73 s (26 atoms, 100 k-points) on 16 vCPUs (AMD EPYC), summing to 41 min.", "phonopy, phonon spectrum and thermal properties from given force constants (13 atoms): 1 s on 4 vCPUs (AMD EPYC).", "phonopy, phonon density of states from given force constants (13 atoms): 2 s on 4 vCPUs (AMD EPYC).", "Together these used 11 vCPU-hours."]}}